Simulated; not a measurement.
{"formula": "LaMg4Ir2", "space_group": "P4_2/mnm", "property": "relaxed structure and formation energy", "method": {"name": "r²SCAN", "program": "our DFT code", "known_error": "On alloys and other crystals with few anions or none in our tests, it missed measured formation enthalpies by 0.05 eV per atom and volumes by 1.5% on average. Its competing phases and elements may have used any of our builds. Put on one zero, their energies agreed within 0.13 meV per atom in nine of ten, but about one magnetic run in fifty ended in another state."}, "notes": ["A learned potential took the relaxation's first steps, and DFT finished it. No distortion of lower symmetry was looked for, except any that an order of spins or orbitals brings, so the crystal may be unstable against one.", "The values with spin–orbit coupling rest on a further run, with no atom moved. All the others leave it out. In our tests on six compounds, our DFT code and VASP differed by 0.01 eV per atom on average in the coupling's effect on the formation energy.", "The hull is built from a list of measured and predicted phases of these elements, in the same method. Most of those were relaxed by a learned potential and then loosely by DFT, which in a few left the potential's cell as it was.", "In our tests the cohesive energies of 22 transition metals missed by 0.4 eV per atom on average, and a compound carries its elements' errors in proportion.", "The states at the Fermi level are averaged over about 0.1 eV.", "The formation energy is relative to double hcp La, hcp Mg and fcc Ir.", "Our list of phases has no other structure of this formula, so none was compared."], "values": {"formation_energy_eV_per_atom": -0.438, "energy_above_hull_meV_per_atom": 43, "cohesive_energy_eV_per_atom": 4.01, "band_gap_eV": 0.0, "states_at_fermi_level_per_eV_per_atom": 0.33, "unenhanced_sommerfeld_coefficient_mJ_per_K2_per_mol_of_atoms": 0.77, "density_g_per_cm3": 7.23, "volume_Å3_per_atom": 20.36, "magnetic_order": "none", "formation_energy_with_spin_orbit_eV_per_atom": -0.419, "band_gap_with_spin_orbit_eV": 0.0, "states_at_fermi_level_with_spin_orbit_per_eV_per_atom": 0.34, "dimensions_of_bonding": 3, "is_polar": false, "nearest_neighbours_Å": {"Mg–Ir": 2.7, "La–Ir": 3.03}, "neighbours": {"La": "6 Ir (4 at 3.03 and 2 at 3.68 Å) and 12 Mg (8 at 3.58 and 4 at 3.63 Å)", "Mg": "3 Ir (2 at 2.70 and 1 at 2.73 Å), 6 Mg (1 at 2.82, 4 at 3.04 and 1 at 3.20 Å) and 3 La (2 at 3.58 and 1 at 3.63 Å)", "Ir": "6 Mg (4 at 2.70 and 2 at 2.73 Å) and 3 La (2 at 3.03 and 1 at 3.68 Å)"}, "lowest_mixture_of_other_formulas": [{"formula": "Mg3Ir", "space_group": "P6_3cm", "share_of_atoms": 0.571, "formation_energy_eV_per_atom": -0.35, "structure_is_from": "the Materials Project"}, {"formula": "LaMgIr", "space_group": "Pnma", "share_of_atoms": 0.429, "formation_energy_eV_per_atom": -0.655, "structure_is_from": "Alexandria"}], "energy_above_that_mixture_meV_per_atom": 43}, "structure": {"cell": {"a": 8.391, "c": 4.048}, "sites": [["La", "2a", 0, 0, 0], ["Mg", "8i", 0.1626, 0.5995, 0], ["Ir", "4f", 0.3102, 0.3102, 0]], "relaxed_in": "r²SCAN", "before_relaxation": {"source": "a calculated one from the Alexandria database", "space_group": "P4_2/mnm", "cell": {"a": 8.4, "c": 4.104}, "sites": [["La", "2a", 0, 0, 0], ["Mg", "8i", 0.1625, 0.5986, 0], ["Ir", "4f", 0.3082, 0.3082, 0]]}}, "notes_on_the_results": {"notes": ["No lower state came from starting with parallel spins."]}, "run_times": {"relaxation_and_ground_state": ["The learned potential PET-MAD, first guess at the structure, which DFT may not use (14 atoms): 11 s on 4 vCPUs (Intel Xeon).", "Our DFT code, r²SCAN single point, 5 runs (14 atoms): from 14 s (108 k-points, light settings) to 27 s (300 k-points) on 4 vCPUs (Intel Xeon), summing to 1.8 min.", "Our DFT code, r²SCAN relaxation (14 atoms, 160 k-points, 5 steps): 12 s on 16 vCPUs (AMD EPYC).", "Our DFT code, r²SCAN single point with band energies (14 atoms, 160 k-points, bands at 103 k-points): 16 s on 16 vCPUs (Intel Xeon).", "Our DFT code, r²SCAN single point with density of states (14 atoms, 64 k-points, 512-point k-mesh for the density of states): 7 s on 16 vCPUs (AMD EPYC).", "Our DFT code, r²SCAN+SOC single point with density of states (14 atoms, 64 k-points, 512-point k-mesh for the density of states): 28 s on 16 vCPUs (AMD EPYC).", "Together these used 25 vCPU-minutes."]}}